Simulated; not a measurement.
{"formula": "Ba2Pd4Zn3Sn", "space_group": "P-4m2", "property": "Bader charges", "method": {"name": "r²SCAN, with Bader's analysis of the density", "program": "our DFT code", "known_error": "In our tests on over 100 crystals, our DFT code's and VASP's mean charges of an element differed by 0.01 e in the median, and by about 0.3 e at most, in perchlorates, where our DFT code's match a calculation with all the electrons."}, "notes": ["Sites are numbered by element in the order of the structure's list, and are given only where an element's atoms differ by 0.05 e or more.", "A Bader charge is not an oxidation state: in a salt it's usually smaller, and in an alloy it also counts how the atoms share the space.", "Our own script averages the atoms' charges, and gives any maximum of the density on a bond between two like atoms of a non-metal or metalloid to those atoms.", "Electrons between the atoms, as in an electride, count as an atom's unless the density has a maximum there.", "The values leave out spin–orbit coupling."], "values": {"mean_charges_e": {"Ba": 1.27, "Pd": -0.8, "Zn": 0.15, "Sn": 0.22}, "charges_of_unlike_sites_e": {"Pd1": -0.64, "Pd2": -0.65, "Pd3": -0.96, "Zn1": 0.21, "Zn2": 0.11}, "mean_basin_volumes_Å3": {"Ba": 25.4, "Pd": 23.6, "Zn": 16.6, "Sn": 23.1}}, "structure": {"cell": {"a": 4.524, "c": 10.669}, "sites": [["Ba", "2g", 0, 0.5, 0.2367], ["Pd", "1a", 0, 0, 0], ["Pd", "1b", 0.5, 0.5, 0], ["Pd", "2g", 0, 0.5, 0.6324], ["Zn", "1c", 0.5, 0.5, 0.5], ["Zn", "2g", 0, 0.5, 0.8809], ["Sn", "1d", 0, 0, 0.5]], "relaxed_in": "r²SCAN", "starting_structure": "a calculated one from the Alexandria database"}, "ground_state": {"method": "r²SCAN", "program": "our DFT code", "energy_above_hull_meV_per_atom": 108, "magnetic_order": "none"}, "run_times": {"this_property": ["Our DFT code, r²SCAN single point with Bader charges (10 atoms, 384 k-points): 35 s on 4 vCPUs (AMD EPYC)."]}}